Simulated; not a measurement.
{"formula": "BaZnGaF7", "space_group": "P2_1/c", "property": "point defect", "of": {"defect": "Si on Ga's site"}, "method": {"name": "r²SCAN supercell at one k-point, searched from several starting structures in PBEsol, relaxed in VASP, given its energies by single points in our DFT code, corrected for its size, and set against HSE06's band edges", "program": "VASP 6.6.1 for the supercells' structures, with our DFT code for their energies, our DFT code for the band edges and the permittivity, and pydefect 0.10.1 for the correction", "known_error": "Twenty donors' levels were 0.15 eV from measured ones on average, but the seven deeper than 0.1 eV were 0.4 off and the worst 1.4; formation energies were 0.5 eV off for Schottky and Frenkel pairs, nearly all in halides, and a like calculation of neutral oxygen vacancies was 0.8 eV off. All those tests but the oxygen vacancies' had VASP's energies for the supercells, and not our DFT code's. The cells weren't relaxed again in our DFT code, which would usually change the energies only slightly."}, "notes": ["Charges from +1 to −1 were calculated, in a supercell of 80 atoms whose images lie 10.1 Å apart. There, at one mean-value k-point, away from Γ, VASP relaxed eleven defect structures with PBEsol, and then, with r²SCAN, the best at each charge that the defect held. A relaxation stops, often at its first step in the second functional, once it is predicted to gain under 4 meV more in the first or 8 meV in the second, and that gain is counted. One that runs out of steps may have up to 50 meV left. The size correction (after Kumagai and Oba) uses a static permittivity of 8.1 to 10.3 by axis.", "The remaining notes are on the crystal's structure and ground state.", "The gap of a halide in r²SCAN is typically 25 to 35% too narrow, by our tests."], "caution": "Some of these results are doubtful; see the notes after them.", "values": {"host_band_gap_eV": 7.4, "stable_charges": [1], "further_charges_may_be_stable": true, "transition_levels": [], "formation_energy_with_fermi_level_at_valence_band_top_eV": {"+1": -4.34}, "formation_energy_with_fermi_level_in_mid_gap_eV": -0.64, "growth_for_these_energies": {"favours_the_defect": "most", "chemical_potentials_from_elements_at_0_K_eV": {"Si": -2.1, "Ga": 0.0}, "in_equilibrium_with": ["elemental Zn", "solid ZnF₂ from the Materials Project", "solid BaSiF₆ from the Materials Project"]}}, "structure": {"cell": {"a": 5.381, "b": 10.792, "c": 9.053, "beta": 94.91}, "sites": [["Ba", "4e", 0.2221, 0.1682, 0.0406], ["Zn", "4e", 0.1825, 0.5631, 0.1145], ["Ga", "4e", 0.31, 0.6204, 0.7388], ["F", "4e", 0.0152, 0.5209, 0.7254], ["F", "4e", 0.1106, 0.7329, 0.2096], ["F", "4e", 0.1509, 0.095, 0.5018], ["F", "4e", 0.2886, 0.5919, 0.5304], ["F", "4e", 0.3327, 0.6511, 0.9431], ["F", "4e", 0.4007, 0.2112, 0.7798], ["F", "4e", 0.4997, 0.5294, 0.2376]], "relaxed_in": "r²SCAN", "starting_structure": "a measured one from the Crystallography Open Database"}, "ground_state": {"method": "r²SCAN", "program": "our DFT code", "energy_above_hull_meV_per_atom": 0, "magnetic_order": "none"}, "notes_on_the_results": {"notes": ["Aligned by the mean electrostatic potential, HSE06's valence-band top lies 1.32 eV below r²SCAN's, and its conduction-band bottom 0.46 eV above r²SCAN's, whose gap is 5.62 eV with the supercell's settings. Unless it is said below, a deep level stays put while those edges move, so its depth changes by that edge's shift.", "The formation energies and levels are from single points in our DFT code with r²SCAN, at the same k-point, on the structures that VASP relaxed: the perfect cell's and the defect's at charges of +1 and −1, and also as the trapped electron distorts it. The elements' energies are our DFT code's too, as the chemical potentials are. The structures, the spins, the orbitals that decide which states count and the relaxation that follows a capture are VASP's. So are r²SCAN's own gap and band edges above, and the energy by which the perfect crystal traps a carrier, which therefore compares only roughly with the energies here.", "It isn't known whether the defect can turn negative.", "At a charge of +1, it has 6 F at 1.68 to 1.72 Å, where Ga had 6 F at 1.86 to 1.92 Å. At a charge of 0 the defect has the localised electron. 60% of its orbital is on one Zn. The Zn's 6 bonds to F, of 1.98 to 2.12 Å, lengthen by between 0.14 and 0.37 Å.", "At a charge of −1 it or the atoms near it can rearrange, but the best such structure that was found misses being stable by 0.58 eV where it comes nearest: it has 3 F at 1.74 to 1.91 Å, where Ga had 6 F at 1.86 to 1.92 Å (of which 3 F are now 2.26 to 2.53 Å away), and 2 F atoms have moved 0.7 Å away from the defect's site.", "The following capture's numbers are only for information, and aren't settled, since the energy of one of its two charges isn't. At a charge of 0 the defect can capture a hole from the valence-band top, which frees 6.47 eV. The atoms then move, by 5.1 amu^½ Å in mass-weighted distance, and give 2.15 eV to phonons, so the emission peaks at 4.33 eV. Of that relaxation, 0.53 eV is the correction for the cell's size, mostly for the ions' polarisation beyond it. The motion and its forces are only those within the cell. By the forces that set off that motion, the phonons' mean energy is 45 meV, and so the Huang–Rhys factor is 48. That makes the band 0.73 eV wide at half its height in the cold, and 0.87 eV at 300 K. The two states' parabolas cross 2.2 eV up, which is the classical barrier to capture without light. Any error in HSE06's gap passes into these energies.", "An electron traps itself beside it by 0.89 eV, and in the perfect crystal by 0.76 eV, both by VASP, so the defect hardly binds it, and the energy and levels at a charge of 0 aren't counted.", "These numbers aren't settled, and are only for information. With the Fermi level at the valence-band top, the formation energy came out at 2.14 eV at a charge of 0 and 10.12 eV at −1. A localised carrier's energy is from an orbital of the distorted cell without it, and moves with its band edge from r²SCAN to HSE06. Counted from the valence-band top, the runs put the level (+1/0) at 6.47 eV.", "F₂ is taken as no richer than at 1000 K and 1 bar, and all else is at 0 K. With the Fermi level less than 4.34 eV above the valence-band top its energy is below zero, so it would form until it had pushed the Fermi level back.", "Only the nearest neighbours are listed, so longer bonds may be left out. HSE06 often makes so wide a gap too narrow, by a few tenths of an eV or, in the widest, by over 2 eV, so levels may lie further from one edge or both than is given, and one just inside the true gap may be missed. The edges' error also passes into the formation energies of charged states, and of those with a shallow or localised carrier."]}, "run_times": {"this_property": ["Our DFT code, r²SCAN single point (40 atoms, 24 k-points): 7 s on 16 vCPUs (AMD EPYC 9R45).", "Our DFT code, r²SCAN single point, 4 runs (80 atoms, 1 k-point): from 48 s (charged cell) to 90 s on 4 vCPUs (Intel Xeon), summing to 4.9 min.", "Our DFT code, HSE06 single point with band energies (40 atoms, 12 k-points, bands at 1 k-point): 6.2 min on 16 vCPUs (Intel Xeon).", "Our DFT code, r²SCAN single point with band energies (40 atoms, 40 k-points, bands at 4 k-points): 14 s on 16 vCPUs (AMD EPYC).", "Our DFT code, r²SCAN DFPT Γ-point phonons, permittivity and Born charges with their ground state (40 atoms, 24 k-points, further k-points of its own for the field's response): 2.0 min on 16 vCPUs (AMD EPYC).", "pydefect, finite-size charge corrections, 19 runs: 2 to 4 s each on 4 vCPUs, summing to 48 s.", "Our DFT code, r²SCAN single point with band energies (40 atoms, 40 k-points, bands at 12 k-points): 2.1 min on 4 vCPUs (Intel Xeon).", "Its runs, timed or not, include those on the perfect crystal, and any on an element, but not those behind its hull of competing phases."]}}